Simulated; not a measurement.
{"formula": "VIrP", "space_group": "Pnma", "property": "altermagnetism and spin splitting", "method": {"name": "r²SCAN", "program": "dft", "known_error": "Its classing of a given order agreed with a second analysis for all 137 antiferromagnets in our tests, so it is as sure as the calculated order and structure."}, "notes": ["The values leave out spin–orbit coupling.", "The remaining notes are on the crystal's structure and ground state.", "The ground state's two gaps alone don't show whether spin–orbit coupling has inverted the bands.", "r²SCAN can choose the wrong magnetic order, or give one to a crystal that really has none."], "caution": "The crystal's structure or ground state is in some doubt; see the notes after the results.", "structure": {"cell": {"a": 6.172, "b": 3.766, "c": 6.973}, "sites": [["V", "4c", 0.028, 0.25, 0.1684], ["Ir", "4c", 0.1464, 0.25, 0.5666], ["P", "4c", 0.2585, 0.25, 0.8782]], "relaxed_in": "r²SCAN", "starting_structure": "a calculated one from the Alexandria database"}, "values": {"is_altermagnet": false, "largest_spin_moment_within_a_sphere_μB": 1.71, "best_other_order_less_best_altermagnet_meV_per_magnetic_atom": -115}, "ground_state": {"method": "r²SCAN", "program": "dft", "energy_above_hull_meV_per_atom": 0, "magnetic_order": "antiferromagnetic"}, "notes_on_the_results": {"notes": ["In the calculated order, spins are opposed in all of the V–V pairs at 3.03 Å and in all at 3.29 Å. The real crystal's pattern can be another.", "It isn't an altermagnet, since an inversion takes one spin's atoms to the other's, which makes the two spins' bands the same at every k-point. Of the orders that were searched, the best altermagnet lies 115 meV per V higher. That compares the best order of each sort on the structure and k-points of the search's rougher runs, and so leaves out what each gains by relaxing.", "The remaining notes are on the crystal's structure and ground state.", "Calculated moments can open a gap as narrow as this crystal's in one that is really a metal, as r²SCAN's do in TaSe₂, though a real gap may also be wider."]}}